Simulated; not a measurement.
{"formula": "CdSn5Br12", "space_group": "C2/m", "property": "electric field gradients and quadrupole couplings", "method": {"name": "r²SCAN+rVV10", "program": "dft", "known_error": "In our tests on 74 crystals, 83 quadrupole couplings of various elements lay typically 10% from the measured ones, and within 25% four times in five, though small ones can be far off."}, "notes": ["The gradients are for atoms at rest. Vzz is the tensor's principal value of largest size. A coupling is the size of eQVzz/h, for the isotope's tabulated quadrupole moment Q (Stone, IAEA, INDC(NDS)-0833, 2021). A site's number counts its element's sites in the structure's order.", "Spin–orbit coupling is left out, which can move the gradients at and beside Sn. In our tests it moved some heavy elements' by next to nothing, and Bi's in Bi₂Se₃ by over half.", "The remaining notes are on the crystal's structure and ground state.", "The gap of a halide in r²SCAN+rVV10 is typically 25 to 35% too narrow, by our tests."], "caution": "Some of these results are doubtful; see the notes after them.", "values": {"sites": {"Cd": {"Vzz_1e21_V_per_m2": 0.94, "asymmetry": 0.15}, "Sn1": {"Vzz_1e21_V_per_m2": 1.52, "asymmetry": 0.27}, "Sn2": {"Vzz_1e21_V_per_m2": 2.79, "asymmetry": 0.01}, "Sn3": {"Vzz_1e21_V_per_m2": 1.53, "asymmetry": 0.14}, "Br1": {"Vzz_1e21_V_per_m2": 0.57, "asymmetry": 0.81, "Vzz_axis": "along b", "isotope": "79Br", "quadrupole_coupling_size_MHz": 4.24, "highest_NQR_line_MHz": 2.34}, "Br2": {"Vzz_1e21_V_per_m2": 5.55, "asymmetry": 0.66, "Vzz_axis": "along a", "isotope": "79Br", "quadrupole_coupling_size_MHz": 41.4, "highest_NQR_line_MHz": 22.2}, "Br3": {"Vzz_1e21_V_per_m2": 5.43, "asymmetry": 0.67, "Vzz_axis": "at 35° to its shortest bond (to Cd)", "isotope": "79Br", "quadrupole_coupling_size_MHz": 40.5, "highest_NQR_line_MHz": 21.7}, "Br4": {"Vzz_1e21_V_per_m2": 0.75, "asymmetry": 0.88, "Vzz_axis": "at 52° to its shortest bond (to Sn)", "isotope": "79Br", "quadrupole_coupling_size_MHz": 5.61, "highest_NQR_line_MHz": 3.15}}}, "structure": {"cell": {"a": 7.374, "b": 12.772, "c": 12.827, "beta": 101.04}, "sites": [["Cd", "2a", 0, 0, 0], ["Sn", "2d", 0, 0.5, 0.5], ["Sn", "4g", 0, 0.3333, 0], ["Sn", "4h", 0, 0.1673, 0.5], ["Br", "4i", 0.121, 0, 0.3672], ["Br", "4i", 0.2699, 0, 0.8737], ["Br", "8j", 0.1983, 0.1562, 0.1265], ["Br", "8j", 0.1221, 0.3341, 0.364]], "relaxed_in": "r²SCAN+rVV10", "starting_structure": "a calculated one from the Alexandria database"}, "ground_state": {"method": "r²SCAN+rVV10", "program": "dft", "energy_above_hull_meV_per_atom": 48, "magnetic_order": "none"}, "notes_on_the_results": {"notes": ["By Löwdin's projections, Br2's p orbital along the axis of Vzz holds 1.80 electrons, and the two across it 1.81 each on average; Br3's p orbital along the axis of Vzz holds 1.80 electrons, and the two across it 1.81 each on average; Br4's p orbital along the axis of Vzz holds 1.79 electrons, and the two across it 1.77 each on average. These counts move charge from anions to cations, so they compare only between sites with like neighbours, and to about 0.03 electron. In our tests an imbalance of under 0.2 electron followed the gradient poorly.", "Where the asymmetry is near 1, Vzz's sign and axis say little."]}, "run_times": {"this_property": ["r²SCAN+rVV10 single point with electric field gradients (18 atoms, 63 k-points): 13 s on 16 vCPUs (Intel Xeon).", "r²SCAN+rVV10 single point (18 atoms, 63 k-points): 14 s on 16 vCPUs (Intel Xeon).", "Together these used 7.2 vCPU-minutes."]}}